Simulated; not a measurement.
{"formula": "K2La2Ti3O10", "space_group": "I4/mmm", "property": "band gap under pressure", "method": {"name": "r²SCAN, from cells of slightly less and more volume with the shape and atoms relaxed, at 0 K", "program": "dft", "known_error": "In our tests of r²SCAN on nine mostly stiff crystals without moments, the gap's dE/d ln V was on average 1.0 eV from the measured one and its dE/dP 7 meV per GPa, though a soft crystal's error per GPa can be many times that."}, "notes": ["The remaining notes are on the crystal's structure and ground state.", "The gap in r²SCAN is typically 20 to 30% too narrow, by our tests."], "caution": "Some of these results are doubtful; see the notes after them.", "structure": {"cell": {"a": 3.881, "c": 29.713}, "sites": [["K", "4e", 0, 0, 0.2922], ["La", "4e", 0, 0, 0.4282], ["Ti", "2a", 0, 0, 0], ["Ti", "4e", 0, 0, 0.1408], ["O", "4c", 0, 0.5, 0], ["O", "4e", 0, 0, 0.0645], ["O", "4e", 0, 0, 0.1995], ["O", "8g", 0, 0.5, 0.1275]], "relaxed_in": "r²SCAN", "starting_structure": "a calculated one from the Materials Project"}, "values": {"gap_slope_with_pressure_meV_per_GPa": 2.8, "gap_slope_with_log_volume_eV": -0.32, "least_direct_gap_slope_with_log_volume_eV": 0.2, "hydrostatic_bulk_modulus_GPa": 112}, "ground_state": {"method": "r²SCAN", "program": "dft", "energy_above_hull_meV_per_atom": 0, "band_gap_eV": 2.51, "magnetic_order": "none"}, "notes_on_the_results": {"notes": ["With 2% less and more volume (steps of 0.02 in ln V), and the shape and atoms relaxed, the pressure changes by +2.45 and −2.03 GPa, which is a bulk modulus of 112 GPa. Each 1% of volume changes a by 0.22% and c by 0.55%.", "The r²SCAN gap changes by +3 meV when squeezed and by −10 meV when stretched, so dE/d ln V is −0.32 eV and dE/dP is 2.8 meV per GPa. The two sides differ, so that slope is rough.", "The least direct gap changes by −7 meV when squeezed and by +1 meV when stretched, so its dE/d ln V is 0.20 eV and its dE/dP is −1.8 meV per GPa. The two sides differ, so that slope is rough.", "A slope of under 1 eV in the volume is within the method's error, so even its sign is unsure."]}, "run_times": {"this_property": ["r²SCAN relaxation in a fixed cell, 7 runs (17 atoms, 200 k-points): from 13 s (4 steps) to 21 s (6 steps) on 16 vCPUs (AMD EPYC), summing to 2.0 min.", "r²SCAN single point with band energies, 3 runs (17 atoms, 49 k-points, bands at 34 k-points): 14 to 15 s each on 4 vCPUs (AMD EPYC), summing to 43 s.", "Together these used 35 vCPU-minutes."]}}